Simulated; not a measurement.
{"subject": "Diffusion of one Re adatom on bare NiAl(110)", "series": ["Adatoms on bare NiAl(110), in which the adatom changes", "Re adatoms on bare faces of compounds and semiconductors, in which the substrate changes"], "substrate": "The cell has Al₃₂Ni₃₂ and one adatom, in 11.43 × 9.90 Å at 125°, and is 21.6 Å high. The slab was cut from the bulk crystal, with 4 atomic layers. The lowest 2 are held at the bulk's places. Its lattice constants are r²SCAN+rVV10's. The clean slab was relaxed in each semilocal method, also from one random shake, which found nothing lower by over 0.02 eV.", "method": {"r²SCAN+rVV10": "Plane-wave PAW in the DFT code, with a cutoff of 510 eV (the middle of a smooth one), 3 × 3 k-points centred on Γ, Gaussian smearing of 0.15 eV extrapolated to zero, and a dipole correction. Spin is collinear, with a free moment. Each site and saddle is converged to 0.03 eV/Å on DFT's own forces, and each saddle's DFT curvature along its path is negative or nearly zero, unless a doubt says otherwise. Forces had an SCF tolerance of 1e-6 eV an atom, which is looser than the default. Each energy had the default, and the program's search for lower electronic states.", "rev-vdW-DF2": "Converged in the same way in the same cell, with a cutoff of 420 eV. Its points began at r²SCAN+rVV10's, and it had no search of its own for other sites or paths.", "RPBE": "Converged in the same way in the same cell, with a cutoff of 420 eV. Its points began at r²SCAN+rVV10's, and it had no search of its own for other sites or paths.", "search": "The learned potential PET-OMat-S v1.0.0, corrected to this case's 13 r²SCAN+rVV10 points, proposed the structures. From 5 unlike places it found 3 sites and traced 3 paths between sites. Exchange with the surface's atoms isn't covered. Every energy here is DFT's, but which sites a saddle joins, and the stability of each point in other directions, rest on that corrected potential.", "left_out": "The energies have no zero-point or thermal part, and no spin–orbit coupling. The cell is neutral, and the surface has no defects but those named."}, "known_errors": ["Against 87 measured barriers on flat faces, mostly of metals, r²SCAN+rVV10's median error is 26% (0.08 eV), more often too high than too low, which misses our mark of 20%. Between cases that share an adatom or a substrate and differ by over 0.1 eV, it has the right order in 169 of 186 pairs, with a mean error of 47% of the mean difference. The measurements have errors too, and those of different laboratories sometimes differ severalfold. Only 9 of them aren't on metals (Ge(001), Si(001), TiO2(110), graphene), and there the median error is 31% (0.09 eV), or 26% in PBEsol.", "Against 26 measured adsorption energies of metal atoms, nearly all on metals, r²SCAN+rVV10's median error is 26% (0.53 eV; always guessing the measured median gives 15%), and it binds too strongly in 21. That misses our mark of 10%.", "A harder search from other starts, begun on another potential, was made for 19 random cases of this sort (4 slower ones, on the less symmetric faces above all, had not ended, and may do worse). It changed 1 of 18 barriers by over 0.03 eV (+0.12 eV), and 3 more had a value in only one of the searches. Rearranged structures are only met by chance, and it met one over 0.1 eV below the usual search's lowest in 4 of those cases. In one its lowest site was 0.1 eV (3%) lower.", "Thicker or wider slabs of this sort weren't tried with an adatom."], "meanings": "An adsorption energy is from the clean slab and the free atom, and is negative where the atom binds. A barrier for hopping is the highest saddle on the lowest route that was found from the adatom's lowest site to a copy of it, less that site's energy. A structure counts as rearranged, and not as a site, if an atom of the slab has left its place, or if the adatom lies over 2 Å below where it would touch the slab from above (by covalent radii).", "energies_eV": {"barrier for hopping, in the easiest direction": {"r²SCAN+rVV10": 0.838, "rev-vdW-DF2": 0.937, "RPBE": 0.764}, "adsorption energy": {"r²SCAN+rVV10": -4.104, "rev-vdW-DF2": -4.319, "RPBE": -3.348}}, "agreement_between_methods": ["The barrier for hopping spans 0.173 eV among these 3 methods, or 20% of their mean size.", "The adsorption energy spans 0.971 eV among these 3 methods, or 25% of their mean size.", "They agree on the sign of each energy that more than one of them gives."], "rates_per_second": {"about": "At 25, 100, 250 and 400 °C, for crossing one copy of that saddle from the site that its barrier counts from, by transition-state theory with no tunnelling or recrossing. Every method takes r²SCAN+rVV10's prefactors, which treat the adatom alone, on a held slab, as a quantum harmonic oscillator. The prefactors haven't been checked against measurements, and an error of 0.1 eV in a barrier changes a rate 49-fold at 25 °C and 5.6-fold at 400 °C.", "hopping, in the easiest direction": {"prefactor": "3.8e12, 3.8e12, 3.7e12, 3.7e12 (from vibrations of 3.2, 3.6 and 3.8 THz at the site, and 3.0 and 3.9 THz across the saddle)", "r²SCAN+rVV10": "2.6e-2, 1.8e1, 3.2e4, 2.0e6", "rev-vdW-DF2": "5.5e-4, 8.3e-1, 3.5e3, 3.6e5", "RPBE": "4.6e-1, 1.8e2, 1.6e5, 7.1e6", "fastest_over_slowest": "8.4e2, 2.2e2, 46, 20"}}, "routes_in_r²SCAN+rVV10": {"barrier for hopping, in the easiest direction": "Routes of this height span the whole plane. On the corrected potential one of them has 2 moves, of 1.8 and 1.8 Å, and advances by (2.9, 0.0) Å."}, "sites_and_saddles_in_r²SCAN+rVV10": {"lowest site": {"nearest_neighbours_A": "2 Ni at 2.30, 2 Al at 2.51", "height_over_the_clean_slab's_outermost_atom_A": 1.4, "most_displaced_atom_of_the_slab": "Ni, by 0.37 Å", "adatom's_Bader_charge_e": -1.03, "adatom's_Hirshfeld_moment_muB": 1.84, "cell's_moment_muB": 1.47, "change_in_the_work_function_eV": -0.37, "atoms_around_the_adatom_A": "Re 0.00 0.00 0.00; Ni 1.77 0.00 -1.47; Ni -1.77 0.00 -1.47; Al 0.00 2.09 -1.39; Al 0.00 -2.09 -1.39; Al 0.00 0.00 -3.33; Al 2.91 2.06 -1.38; Al -2.91 2.06 -1.38; Al 2.91 -2.07 -1.38; Al -2.91 -2.07 -1.38"}, "saddle of the hop": {"energy_over_the_lowest_site_eV": 0.838, "nearest_neighbours_A": "1 Ni at 2.27, 1 Al at 2.44", "height_over_the_clean_slab's_outermost_atom_A": 1.68, "most_displaced_atom_of_the_slab": "Ni, by 0.23 Å", "adatom's_Bader_charge_e": -0.83, "adatom's_Hirshfeld_moment_muB": 2.71, "cell's_moment_muB": 2.71, "change_in_the_work_function_eV": -0.47, "adatom's_rough_share_of_the_motion_along_the_path": 0.83, "atoms_around_the_adatom_A": "Re 0.00 0.00 0.00; Ni -0.55 -0.95 -1.98; Al 0.97 1.43 -1.72; Al -1.88 1.22 -1.51; Ni 2.22 -0.74 -1.76; Al 0.92 -2.85 -1.65; Al -1.96 -2.82 -1.68; Ni -0.58 3.32 -1.86; Ni -3.38 -0.77 -1.88; Al 0.93 -0.76 -3.80; Ni -0.53 1.24 -3.77"}, "other site 1": {"energy_over_the_lowest_site_eV": 0.757, "nearest_neighbours_A": "1 Ni at 2.30, 2 Al at 2.49", "height_over_the_clean_slab's_outermost_atom_A": 1.73, "most_displaced_atom_of_the_slab": "Ni, by 0.16 Å", "adatom's_Bader_charge_e": -0.93, "adatom's_Hirshfeld_moment_muB": 2.73, "cell's_moment_muB": 2.54, "change_in_the_work_function_eV": -0.5, "atoms_around_the_adatom_A": "Re 0.00 0.00 0.00; Ni 0.00 -1.22 -1.95; Al 1.51 1.01 -1.71; Al -1.50 1.01 -1.71; Ni 0.00 2.98 -1.89; Ni -2.88 -1.08 -1.91; Ni 2.88 -1.08 -1.91; Al -1.44 -3.12 -1.73; Al 1.44 -3.12 -1.72; Ni 0.00 0.93 -3.82"}}, "clean_surface": {"work_function_eV": {"r²SCAN+rVV10": 4.87, "rev-vdW-DF2": 4.87, "RPBE": 4.61}, "top_layer's_d_band_centre_from_the_Fermi_level_eV": {"r²SCAN+rVV10": {"Ni": -1.64}}}, "free_atom": {"moment_muB": {"r²SCAN+rVV10": 5.0, "rev-vdW-DF2": 5.0, "RPBE": 5.0}}, "notes_on_the_results": {"doubts": ["The methods give the adatom unlike spins at its lowest site, with 1.8 μB in r²SCAN+rVV10, 0.0 μB in rev-vdW-DF2 and 0.6 μB in RPBE."]}, "run_times": ["r²SCAN+rVV10 relaxation of a clean slab (64 atoms): 407 s on 16 vCPUs (AMD EPYC).", "search for sites and paths on the learned potential PET-OMat-S v1.0.0 (65 atoms): 88 s on 8 vCPUs (AMD EPYC).", "r²SCAN+rVV10 single points that steer the search in the DFT code, 3 runs (65 atoms): 16 to 19 s each on one H100.", "search for sites and paths on the learned potential PET-OMat-S v1.0.0, corrected to the DFT points so far, 3 runs (65 atoms): 76 to 109 s each on 8 vCPUs (AMD EPYC, Intel Xeon).", "r²SCAN+rVV10 points that settle a minimum, and its search for lower states, in the DFT code, 2 runs (65 atoms): 26 to 36 s each on one H100.", "r²SCAN+rVV10 points that settle a saddle, and its search for lower states, in the DFT code, 2 runs (65 atoms): 40 to 57 s each on one H100.", "r²SCAN+rVV10 single point of a clean slab, with the search for lower states, in the DFT code (64 atoms): 502 s on 16 vCPUs (AMD EPYC).", "r²SCAN+rVV10 states of a free atom in the DFT code (1 atoms): 32 s on 8 vCPUs (AMD EPYC).", "r²SCAN+rVV10 single points for the adatom's vibrations in the DFT code, 2 runs (65 atoms): 27 to 39 s each on one H100.", "rev-vdW-DF2 relaxation of a clean slab, 2 runs (64 atoms): 36 to 160 s each on 16 vCPUs (AMD EPYC).", "rev-vdW-DF2 single point of a clean slab, with the search for lower states, in the DFT code (64 atoms): 246 s on 16 vCPUs (Intel Xeon).", "rev-vdW-DF2 states of a free atom in the DFT code (1 atoms): 17 s on 8 vCPUs (AMD EPYC).", "rev-vdW-DF2 points that settle a minimum, and its search for lower states, in the DFT code (65 atoms): 29 s on one H100.", "rev-vdW-DF2 points that settle a saddle, and its search for lower states, in the DFT code, 2 runs (65 atoms): 35 to 88 s each on one H100.", "RPBE relaxation of a clean slab, 2 runs (64 atoms): 27 to 177 s each on 16 vCPUs (AMD EPYC).", "RPBE single point of a clean slab, with the search for lower states, in the DFT code (64 atoms): 148 s on 16 vCPUs (AMD EPYC).", "RPBE states of a free atom in the DFT code (1 atoms): 10 s on 8 vCPUs (AMD EPYC).", "RPBE points that settle a minimum, and its search for lower states, in the DFT code (65 atoms): 42 s on one H100.", "RPBE points that settle a saddle, and its search for lower states, in the DFT code, 2 runs (65 atoms): 31 to 40 s each on one H100."]}